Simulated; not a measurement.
{"material": "P6₃/mmc Ho(0001) on I4/mmm Mn₂Au(110)", "family": "joints between two conductors", "design": {"substrate": "Mn2Au", "film": "Ho", "fit": 1}, "method": "Our DFT code. r²SCAN+rVV10 with PAW at 480 eV and a dipole correction, on two stoichiometric slabs that meet at one interface, in vacuum. Each slab is about 12 Å thick. The learned potential PET-MAD, with D3, thins the strained film, relaxes each slab's far face, and searches the placings of a few stored endings. It moves a magnetic metal, and some other magnets, only as a whole, and those thin as a usual metal does. For up to three pairs of endings, DFT then relaxes up to 6 Å on each side of the interface, with the rest of the film rigid, and the same atoms of each slab alone. The values are those of the pair with the highest work of separation less the cost of its two cuts, which is the potential's less what the bare slabs gain in DFT. The crystals were relaxed once beforehand in VASP's r²SCAN+rVV10, and PET-MAD ranked their faces.", "check_against_measurements": {"summary": "The works were compared with published values for 30 pairs. The 6 pairs of solid elements, whose values rest on estimated surface energies, were 0.27 J/m² off (root mean square), but the 24 of a metal on a carbide, nitride or boride, mostly measured as liquid drops and then raised by 28% (the median by which the solid metals' calculated surface energies exceed their liquids' measured surface tensions), were 1.3 J/m² too high on average, and their differences hardly beat predicting none (1.15 against 1.26 J/m²). The work functions of 41 faces, nearly all of elements, were 0.31 eV off, and 0.11 eV too low on average. Works between other compounds, and the distance, are unchecked. About a fifth of the library was added after this comparison: most of its magnets, ordered alloys and semimetals, every crystal of over 24 atoms, and those with Pr, Nd or a noble gas.", "properties": {"work of separation": {"bar": "missed, with an error in a change of 1.18 J/m², against a bar of 0.45 and 1.44 for predicting no change", "least_change_taken_as_resolved": "1.45 J/m²"}, "contact potential": {"bar": "missed, with an error in a change of 0.41 eV, against a bar of 0.30 and 0.82 for predicting no change", "least_change_taken_as_resolved": "0.45 eV"}}}, "known_limit": "Where our DFT code holds a lanthanide's 4f shell in the core, it uses pslibrary's PAW files with an added f projector. That projector was set by agreement with VASP, so a repeat in VASP isn't wholly independent.", "no_result": "The electrons did not reach self-consistency.", "run_times": ["structure search with the learned potential PET-MAD and D3 (95 atoms): 101 s on 16 vCPUs (AMD EPYC).", "r²SCAN+rVV10 relaxation of a slab in our DFT code, with no result: 11,767 s on 16 vCPUs (Intel Xeon).", "r²SCAN+rVV10 relaxation of a slab in our DFT code, 2 runs (35 to 60 atoms): 68 to 76 s each on 16 vCPUs (AMD EPYC, Intel Xeon).", "r²SCAN+rVV10 single point of a slab in our DFT code, 2 runs (35 to 60 atoms): 53 to 88 s each on 16 vCPUs (AMD EPYC, Intel Xeon)."]}